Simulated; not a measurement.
{"formula": "Sc2CrHfS6", "space_group": "R3", "property": "orbital make-up of the electronic states", "method": {"name": "r²SCAN, with Löwdin's projections of the states", "program": "our DFT code", "known_error": "In our tests on 61 crystals, our DFT code and VASP agreed within 0.05 eV on a centre and 1 point on a share nine times in ten, but another choice of orbitals often changes a share by 10 to 60% of itself, and typically moves a centre by 0.1 eV, or by 0.3 for an early metal's d and 0.7 for a metal's p."}, "notes": ["Our DFT code projects the states on free atoms' orbitals, made orthogonal by Löwdin's method, and our own script averages over energy, so counts and shares are approximate.", "A shell's centre is the mean energy of the middle 80% of its filled states, over all its element's atoms, and its marks are the means around their 10% and 90% points. Its count includes its share of the bonds, so a formally empty shell has one too.", "Energies are from the valence-band top, and states are counted down to −17 eV. A shell may have gaps between its marks, so its centre is a mean and needn't be a level. Weight in a distant band can pull a mark far out, and the centre too.", "The shares of the highest filled and the lowest empty state are means over any states that are degenerate with them. Those within 0.3 eV can differ, since a flatter band nearby can outweigh that state.", "The rest of the states lies in shells that aren't named, such as most elements' outer s, or in no orbital, as between the atoms. Most metals' empty p shells aren't projected on, so their neighbours' counts and shares take in part of that weight.", "The d shell of Sc is wide enough to take in part of the neighbours' states, so its weight in the filled states can be too high.", "These states are calculated without spin–orbit coupling, which would split Hf 5d.", "The remaining notes are on the crystal's structure and ground state.", "r²SCAN can choose the wrong magnetic order, or give one to a crystal that really has none.", "r²SCAN puts the magnetic metals Cr, Fe and Co too low in energy beside many of their compounds, so this crystal's energy above the hull may be too high."], "caution": "The crystal's structure or ground state is in some doubt; see the notes after the results.", "structure": {"cell": {"a": 6.374, "c": 17.517}, "sites": [["Sc", "3a", 0, 0, 0], ["Sc", "3a", 0, 0, 0.4992], ["Cr", "3a", 0, 0, 0.1902], ["Hf", "3a", 0, 0, 0.6889], ["S", "9b", 0.0245, 0.3511, 0.262], ["S", "9b", 0.0278, 0.6773, 0.7632]], "relaxed_in": "r²SCAN", "starting_structure": "a calculated one from the Alexandria database"}, "values": {"filled_shells": {"Sc 3d": {"electrons_per_atom": 1.6, "centre_eV": null, "lower_mark_eV": null, "upper_mark_eV": -2.0}, "Cr 3d": {"electrons_per_atom": 4.7, "centre_eV": -2.31, "lower_mark_eV": -5.0, "upper_mark_eV": -0.6}, "Hf 5d": {"electrons_per_atom": 2.6, "centre_eV": null, "lower_mark_eV": null, "upper_mark_eV": -2.1}, "S 3p": {"electrons_per_atom": 4.8, "centre_eV": -3.72, "lower_mark_eV": -5.5, "upper_mark_eV": -2.1}}, "shares_within_0.3_eV_of_the_valence_band_top_percent": {"Cr 3d": 51, "S 3p": 21, "Hf 5d": 11, "Sc 3d": 10, "the rest": 7}, "shares_within_0.3_eV_of_the_conduction_band_bottom_percent": {"Cr 3d": 35, "Sc 3d": 23, "Hf 5d": 20, "S 3p": 14, "the rest": 8}, "shares_of_the_highest_filled_state_percent": {"Cr 3d": 51, "S 3p": 25, "Hf 5d": 9, "Sc 3d": 8, "the rest": 7}, "shares_of_the_lowest_empty_state_percent": {"Cr 3d": 34, "Sc 3d": 24, "Hf 5d": 23, "S 3p": 11, "the rest": 8}}, "ground_state": {"method": "r²SCAN", "program": "our DFT code", "energy_above_hull_meV_per_atom": 59, "magnetic_order": "antiferromagnetic", "kind_of_order_is_decided_in_this_method": false}, "notes_on_the_results": {"notes": ["Part of Sc 3d lies far down, among the s bands, which pull its lower mark down to −10.6 eV, and can pull its centre too, which comes out at −4.16 eV, so neither is given as a value.", "Part of Hf 5d lies far down, among the s bands, which pull its lower mark down to −12.7 eV, and can pull its centre too, which comes out at −5.03 eV, so neither is given as a value.", "The remaining notes are on the crystal's structure and ground state.", "The magnetic order is undecided, since the lowest states are too close to rank with confidence.", "In its magnetic order, a distortion strains the crystal by up to 2.1% and shifts atoms by up to 0.08 Å, which is averaged out in the structure that is given.", "Without a U, the gap in r²SCAN of a compound with moments on an open d shell can be several times too narrow."]}, "run_times": {"this_property": ["Our DFT code, r²SCAN single point with density of states (20 atoms, 75 k-points, 600-point k-mesh for the density of states, spin-polarised): 12 min on 16 vCPUs (AMD EPYC)."]}}